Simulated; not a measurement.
{"formula": "LaPaTe4", "space_group": "P2_1/m", "property": "magnetic ground state among collinear orders", "method": {"name": "r²SCAN+rVV10", "program": "dft", "known_error": "On compounds of Ce, Yb and the actinides in our tests, it told rightly whether a magnet has a net moment or is an antiferromagnet in 29 of 41, and gave moments to 30 of 43 that have no magnetic order. Its competing phases and elements may have used any of our builds. Put on one zero, their energies agreed within 0.13 meV per atom in nine of ten, but about one magnetic run in fifty ended in another state."}, "notes": ["The moments are spins alone, and a site's is that within a sphere whose radius is about 0.4 of its atom's shortest bond.", "A label such as Te1 counts that element's sites, in the structure's order.", "The values with spin–orbit coupling rest on a further run, with no atom moved and the spins started along c. All the others leave it out.", "Few compounds of Pa have been made, so a missing competing phase is likelier than usual.", "A partly filled 5f shell has several states in r²SCAN, and a calculation can end in one that is up to 0.1 eV per atom above the lowest, with another gap and another ranking of the magnetic orders. In our tests, r²SCAN's volumes for metals with moments on uranium, plutonium or americium ran from 6% too small to 15% too large.", "DFT can miss strong correlation in the 5f bands of protactinium, so the real states at the Fermi level may be quite different.", "r²SCAN+rVV10 can give a metal moments that are too large, or that the real one lacks, and can choose the wrong order."], "caution": "Some of these results are doubtful; see the notes after them.", "values": {"magnetic_order": "antiferromagnetic", "kind_of_order_is_decided_in_this_method": false, "net_moment_μB_per_formula_unit": 0.0, "site_moments_μB": {"Pa": [1.03, -1.03], "Te1": [0.04, -0.04]}, "with_spin_orbit": {"sizes_of_spin_moments_μB": {"Pa": 0.85}}, "without_it_on_the_same_k_points": {"sizes_of_spin_moments_μB": {"Pa": 1.0}}, "list_of_orders": [{"order": "the ground state's order (spins opposed in none of the Pa–Pa pairs at 4.85 Å, none at 5.04 Å, none at 6.23 Å, none at 7.35 Å and all at 8.06 Å)", "energy_meV_per_magnetic_atom": -1.8}, {"order": "spins opposed in none of the Pa–Pa pairs at 4.85 Å, all at 5.04 Å, none at 6.23 Å, all at 7.35 Å and all at 8.06 Å", "energy_meV_per_magnetic_atom": -1.3}, {"order": "parallel spins", "energy_meV_per_magnetic_atom": 0}, {"order": "spins opposed in half of the Pa–Pa pairs at 4.85 Å, half at 5.04 Å, all at 6.23 Å, all at 7.35 Å and half at 8.06 Å", "energy_meV_per_magnetic_atom": 3.7}]}, "structure": {"cell": {"a": 7.347, "b": 6.229, "c": 8.886, "beta": 107.57}, "sites": [["La", "2e", 0.2384, 0.25, 0.4343], ["Pa", "2e", 0.2348, 0.25, 0.9338], ["Te", "2e", 0.9175, 0.25, 0.0966], ["Te", "2e", 0.9222, 0.25, 0.6141], ["Te", "4f", 0.4971, 0.5012, 0.7618]], "relaxed_in": "r²SCAN+rVV10", "starting_structure": "a calculated one from the Alexandria database"}, "ground_state": {"method": "r²SCAN+rVV10", "program": "dft", "energy_above_hull_meV_per_atom": 32}, "notes_on_the_results": {"notes": ["By their coarse meshes of k-points, the list's energies can be several meV off.", "The moments on protactinium are the spins alone, without the orbital moment, which opposes the spin and is usually as large or larger. The real moments on protactinium, and their order, may be quite different, and in many such metals they vanish.", "The magnetic order is undecided, since the lowest states are too close to rank with confidence. One of them has a net moment of 1.1 μB per formula unit, and the values are for another. Spins are parallel out to 7.35 Å, and opposed in all of the Pa–Pa pairs at 8.06 Å and in all at 8.89 Å. The spins form (001) layers 1.1 to 7.4 Å apart, two up and two down. The pairs that Te bridges at over 140° are Pa–Te–Pa at 6.23 Å (142°), all parallel.", "This is the lowest state found from 11 collinear starts. The list's distances and energies, per Pa, are from rougher runs with fewer k-points, on the structure relaxed from parallel spins. With the two compared states relaxed and with the full k-points, this state lies 1.9 meV per Pa below parallel spins. The list leaves out further states, from +8.4 up.", "Spin–orbit coupling takes the ground state's density of states at the Fermi level from 0.23 to 0.35 per eV per atom."]}}